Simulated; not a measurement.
{"formula": "CaMg3In7", "space_group": "Cmcm", "property": "electric field gradients and quadrupole couplings", "method": {"name": "r²SCAN", "program": "dft", "known_error": "In our tests on 74 crystals, 83 quadrupole couplings of various elements lay typically 10% from the measured ones, and within 25% four times in five, though small ones can be far off."}, "notes": ["The gradients are for atoms at rest. Vzz is the tensor's principal value of largest size. A coupling is the size of eQVzz/h, for the isotope's tabulated quadrupole moment Q (Stone, IAEA, INDC(NDS)-0833, 2021). A site's number counts its element's sites in the structure's order.", "Spin–orbit coupling is left out, which can move the gradients at and beside In. In our tests it moved some heavy elements' by next to nothing, and Bi's in Bi₂Se₃ by over half."], "caution": "Some of these results are doubtful; see the notes after them.", "values": {"sites": {"Ca": {"Vzz_1e21_V_per_m2": 1.52, "asymmetry": 0.57, "isotope": "43Ca", "quadrupole_coupling_size_MHz": 1.5, "highest_NQR_line_MHz": 0.309}, "Mg1": {"Vzz_1e21_V_per_m2": 0.27, "asymmetry": 0.2, "isotope": "25Mg", "quadrupole_coupling_size_MHz": 1.3, "highest_NQR_line_MHz": 0.388}, "Mg2": {"Vzz_1e21_V_per_m2": 0.7, "asymmetry": 0.53, "isotope": "25Mg", "quadrupole_coupling_size_MHz": 3.39, "highest_NQR_line_MHz": 0.969}, "In1": {"Vzz_1e21_V_per_m2": -5.98, "asymmetry": 0.1, "Vzz_axis": "along b (towards a neighbouring Mg)", "isotope": "115In", "quadrupole_coupling_size_MHz": 112, "highest_NQR_line_MHz": 18.6}, "In2": {"Vzz_1e21_V_per_m2": -8.43, "asymmetry": 0.03, "Vzz_axis": "at 35° to its shortest bond (to Mg)", "isotope": "115In", "quadrupole_coupling_size_MHz": 157, "highest_NQR_line_MHz": 26.2}, "In3": {"Vzz_1e21_V_per_m2": -6.47, "asymmetry": 0.84, "Vzz_axis": "at 36° to its shortest bond (to In)", "isotope": "115In", "quadrupole_coupling_size_MHz": 121, "highest_NQR_line_MHz": 19.0}, "In4": {"Vzz_1e21_V_per_m2": -11.8, "asymmetry": 0.31, "Vzz_axis": "at 35° to its shortest bond (to Mg)", "isotope": "115In", "quadrupole_coupling_size_MHz": 220, "highest_NQR_line_MHz": 36.4}}}, "structure": {"cell": {"a": 3.355, "b": 24.052, "c": 13.603}, "sites": [["Ca", "4c", 0, 0.0925, 0.25], ["Mg", "4c", 0, 0.2394, 0.25], ["Mg", "8f", 0, 0.0761, 0.5024], ["In", "4c", 0, 0.3772, 0.25], ["In", "8f", 0, 0.1985, 0.591], ["In", "8f", 0, 0.3281, 0.5968], ["In", "8f", 0, 0.4932, 0.1373]], "relaxed_in": "r²SCAN", "starting_structure": "a calculated one from the Alexandria database"}, "ground_state": {"method": "r²SCAN", "program": "dft", "energy_above_hull_meV_per_atom": 84, "magnetic_order": "none"}, "notes_on_the_results": {"notes": ["By Löwdin's projections, In2's p orbital along the axis of Vzz holds 0.85 electrons, and the two across it 0.62 each on average; In3's p orbital along the axis of Vzz holds 0.86 electrons, and the two across it 0.81 each on average; In4's p orbital along the axis of Vzz holds 1.00 electrons, and the two across it 0.76 each on average. These counts move charge from anions to cations, so they compare only between sites with like neighbours, and to about 0.03 electron. In our tests such counts followed large changes of a gradient, but not always those of about 10%.", "At Ca, Mg1 and Mg2, a coarser mesh of k-points may change the gradient by up to a quarter, or by 0.04 × 10²¹ V/m² where it is small.", "Where the asymmetry is near 1, Vzz's sign and axis say little."]}, "run_times": {"this_property": ["r²SCAN single point with electric field gradients, 2 runs (22 atoms): 28 s (180 k-points) and 65 s (480 k-points) on 16 vCPUs (Intel Xeon).", "r²SCAN single point (22 atoms, 180 k-points): 94 s on 16 vCPUs (Intel Xeon).", "Together these used 50 vCPU-minutes."]}}